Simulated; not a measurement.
{"series": "Ions by the loss of vinyl from Bi(vinyl)ₙ, in the gas", "what_changes": "the number of vinyl ligands, n", "about": "These values are gathered from the members' own records, and the series may have further members that aren't given here. A pair of members is compared in the methods that have both. The methods disagree on it if two put it in opposite orders, each by more than any stated margin, and it's otherwise too close to tell if one is within that margin. Signs are counted likewise. A percentage is null where the mean size is within the margin. Agreement between methods doesn't show that they're right.", "quantities": [{"quantity": "the threshold at 0 K of dissociative attachment, with the electron on what is lost, in eV", "methods_and_checks": ["A threshold is the least energy that an electron has to bring for the parts at rest, with no barrier or resonance calculated, and a negative one means that the step gives out energy. Single points in PySCF, in a triple-zeta basis with diffuse functions (quadruple zeta for CCSD(T)), on ωB97X-D3(BJ) structures, with a shared spin–orbit shift and, unless the value is vertical, zero-point energy. A member may never have been made. Each ion has the lowest form that any start reached. Other isomers weren't searched for, and may lie lower. Thresholds of attachment aren't checked against measurements."], "members": [{"member": "e⁻ + Bi(vinyl) → Bi + C2H3⁻", "ωB97M-V": 1.49, "PBE0-D3(BJ)": 1.65, "r²SCAN-D4": 1.58, "B2GP-PLYP-D3(BJ)": 1.56, "CCSD(T)": 1.36}, {"member": "e⁻ + Bi(vinyl)2 → Bi(vinyl) + C2H3⁻", "ωB97M-V": 1.52, "PBE0-D3(BJ)": 1.67, "r²SCAN-D4": 1.58, "B2GP-PLYP-D3(BJ)": 1.59, "CCSD(T)": 1.45}, {"member": "e⁻ + Bi(vinyl)3 → Bi(vinyl)2 + C2H3⁻", "ωB97M-V": 1.7, "PBE0-D3(BJ)": 1.8, "r²SCAN-D4": 1.66, "B2GP-PLYP-D3(BJ)": 1.83, "CCSD(T)": 1.74}], "agreement": {"margin": 0.05, "all methods": {"on_each_member's_sign": {"agree": 3, "disagree": 0}, "on_each_pair's_order": {"agree": 2, "disagree": 0, "too_close_to_tell": 1}}, "PBE0-D3(BJ) against ωB97M-V": {"on_each_member's_sign": {"agree": 3, "disagree": 0}, "on_each_pair's_order": {"agree": 2, "disagree": 0, "too_close_to_tell": 1}, "mean_difference": 0.137, "mean_absolute_difference_as_percent_of_the_mean_size": 8.7, "mean_absolute_difference_in_changes_between_members_as_percent_of_their_mean_size": 28.6}, "r²SCAN-D4 against ωB97M-V": {"on_each_member's_sign": {"agree": 3, "disagree": 0}, "on_each_pair's_order": {"agree": 2, "disagree": 0, "too_close_to_tell": 1}, "mean_difference": 0.0367, "mean_absolute_difference_as_percent_of_the_mean_size": 4.0, "mean_absolute_difference_in_changes_between_members_as_percent_of_their_mean_size": 61.9}, "B2GP-PLYP-D3(BJ) against ωB97M-V": {"on_each_member's_sign": {"agree": 3, "disagree": 0}, "on_each_pair's_order": {"agree": 2, "disagree": 0, "too_close_to_tell": 1}, "mean_difference": 0.09, "mean_absolute_difference_as_percent_of_the_mean_size": 5.7, "mean_absolute_difference_in_changes_between_members_as_percent_of_their_mean_size": 28.6}, "CCSD(T) against ωB97M-V": {"on_each_member's_sign": {"agree": 3, "disagree": 0}, "on_each_pair's_order": {"agree": 2, "disagree": 0, "too_close_to_tell": 1}, "mean_difference": -0.0533, "mean_absolute_difference_as_percent_of_the_mean_size": 5.1, "mean_absolute_difference_in_changes_between_members_as_percent_of_their_mean_size": 81.0}}}, {"quantity": "the threshold at 0 K of dissociative ionisation, in eV", "methods_and_checks": ["A threshold is the least energy that an electron has to bring for the parts at rest, with no barrier or resonance calculated, and a negative one means that the step gives out energy. Single points in PySCF, in a triple-zeta basis with diffuse functions (quadruple zeta for CCSD(T)), on ωB97X-D3(BJ) structures, with a shared spin–orbit shift and, unless the value is vertical, zero-point energy. A member may never have been made. Each ion has the lowest form that any start reached. Other isomers weren't searched for, and may lie lower. The check that follows covers only the members that are marked as within it. On 16 measured thresholds of dissociative ionisation (of halomethanes, three hydrides and three carbonyls), ωB97M-V is off by a mean of 0.25 eV (2.1%), which passes the limit of 3% that was set beforehand, as do its trends."], "members": [{"member": "e⁻ + Bi(vinyl) → Bi⁺ + C2H3 + 2 e⁻", "note": "One determinant may give only part of the spin–orbit lowering of the free Bi⁺, so thresholds that produce it may be too high.", "ωB97M-V": 9.4, "PBE0-D3(BJ)": 9.53, "r²SCAN-D4": 9.52, "B2GP-PLYP-D3(BJ)": 9.39, "CCSD(T)": 9.33}, {"member": "e⁻ + Bi(vinyl)2 → Bi(vinyl)⁺ + C2H3 + 2 e⁻", "ωB97M-V": 9.65, "PBE0-D3(BJ)": 9.66, "r²SCAN-D4": 9.6, "B2GP-PLYP-D3(BJ)": 9.58, "CCSD(T)": 9.6}, {"member": "e⁻ + Bi(vinyl)3 → Bi(vinyl)2⁺ + C2H3 + 2 e⁻", "ωB97M-V": 9.39, "PBE0-D3(BJ)": 9.3, "r²SCAN-D4": 9.18, "B2GP-PLYP-D3(BJ)": 9.32, "CCSD(T)": 9.41}], "agreement": {"margin": 0.05, "all methods": {"on_each_member's_sign": {"agree": 3, "disagree": 0}, "on_each_pair's_order": {"agree": 2, "disagree": 1}}, "PBE0-D3(BJ) against ωB97M-V": {"on_each_member's_sign": {"agree": 3, "disagree": 0}, "on_each_pair's_order": {"agree": 2, "disagree": 0, "too_close_to_tell": 1}, "mean_difference": 0.0167, "mean_absolute_difference_as_percent_of_the_mean_size": 0.8, "mean_absolute_difference_in_changes_between_members_as_percent_of_their_mean_size": 84.6}, "r²SCAN-D4 against ωB97M-V": {"on_each_member's_sign": {"agree": 3, "disagree": 0}, "on_each_pair's_order": {"agree": 2, "disagree": 0, "too_close_to_tell": 1}, "mean_difference": -0.0467, "mean_absolute_difference_as_percent_of_the_mean_size": 1.3, "mean_absolute_difference_in_changes_between_members_as_percent_of_their_mean_size": 126.9}, "B2GP-PLYP-D3(BJ) against ωB97M-V": {"on_each_member's_sign": {"agree": 3, "disagree": 0}, "on_each_pair's_order": {"agree": 2, "disagree": 0, "too_close_to_tell": 1}, "mean_difference": -0.05, "mean_absolute_difference_as_percent_of_the_mean_size": 0.5, "mean_absolute_difference_in_changes_between_members_as_percent_of_their_mean_size": 23.1}, "CCSD(T) against ωB97M-V": {"on_each_member's_sign": {"agree": 3, "disagree": 0}, "on_each_pair's_order": {"agree": 2, "disagree": 0, "too_close_to_tell": 1}, "mean_difference": -0.0333, "mean_absolute_difference_as_percent_of_the_mean_size": 0.5, "mean_absolute_difference_in_changes_between_members_as_percent_of_their_mean_size": 34.6}}}, {"quantity": "the threshold at 0 K of dissociative attachment, with the electron on what remains, in eV", "methods_and_checks": ["A threshold is the least energy that an electron has to bring for the parts at rest, with no barrier or resonance calculated, and a negative one means that the step gives out energy. Single points in PySCF, in a triple-zeta basis with diffuse functions (quadruple zeta for CCSD(T)), on ωB97X-D3(BJ) structures, with a shared spin–orbit shift and, unless the value is vertical, zero-point energy. A member may never have been made. Each ion has the lowest form that any start reached. Other isomers weren't searched for, and may lie lower. Thresholds of attachment aren't checked against measurements."], "members": [{"member": "e⁻ + Bi(vinyl) → Bi⁻ + C2H3", "ωB97M-V": 1.04, "PBE0-D3(BJ)": 1.06, "r²SCAN-D4": 0.93, "B2GP-PLYP-D3(BJ)": 1.12, "CCSD(T)": 1.0}, {"member": "e⁻ + Bi(vinyl)2 → Bi(vinyl)⁻ + C2H3", "ωB97M-V": 1.03, "PBE0-D3(BJ)": 1.02, "r²SCAN-D4": 0.88, "B2GP-PLYP-D3(BJ)": 1.06, "CCSD(T)": 0.96}, {"member": "e⁻ + Bi(vinyl)3 → Bi(vinyl)2⁻ + C2H3", "ωB97M-V": 1.16, "PBE0-D3(BJ)": 1.08, "r²SCAN-D4": 0.88, "B2GP-PLYP-D3(BJ)": 1.18, "CCSD(T)": 1.12}], "agreement": {"margin": 0.05, "all methods": {"on_each_member's_sign": {"agree": 3, "disagree": 0}, "on_each_pair's_order": {"agree": 0, "disagree": 0, "too_close_to_tell": 3}}, "PBE0-D3(BJ) against ωB97M-V": {"on_each_member's_sign": {"agree": 3, "disagree": 0}, "on_each_pair's_order": {"agree": 1, "disagree": 0, "too_close_to_tell": 2}, "mean_difference": -0.0233, "mean_absolute_difference_as_percent_of_the_mean_size": 3.4, "mean_absolute_difference_in_changes_between_members_as_percent_of_their_mean_size": 76.9}, "r²SCAN-D4 against ωB97M-V": {"on_each_member's_sign": {"agree": 3, "disagree": 0}, "on_each_pair's_order": {"agree": 0, "disagree": 0, "too_close_to_tell": 3}, "mean_difference": -0.18, "mean_absolute_difference_as_percent_of_the_mean_size": 16.7, "mean_absolute_difference_in_changes_between_members_as_percent_of_their_mean_size": 130.8}, "B2GP-PLYP-D3(BJ) against ωB97M-V": {"on_each_member's_sign": {"agree": 3, "disagree": 0}, "on_each_pair's_order": {"agree": 2, "disagree": 0, "too_close_to_tell": 1}, "mean_difference": 0.0433, "mean_absolute_difference_as_percent_of_the_mean_size": 4.0, "mean_absolute_difference_in_changes_between_members_as_percent_of_their_mean_size": 46.2}, "CCSD(T) against ωB97M-V": {"on_each_member's_sign": {"agree": 3, "disagree": 0}, "on_each_pair's_order": {"agree": 2, "disagree": 0, "too_close_to_tell": 1}, "mean_difference": -0.05, "mean_absolute_difference_as_percent_of_the_mean_size": 4.6, "mean_absolute_difference_in_changes_between_members_as_percent_of_their_mean_size": 23.1}}}]}